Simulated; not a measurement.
{"material": "Si₀.₈₇₅Sn₀.₁₂₅/Si₀.₆₅₆₂₅Ge₀.₃₄₃₇₅ on Si(001)", "family": "junctions of silicon, germanium and tin", "design": {"substrate": "Si", "face": "001", "first": "Si0.875Sn0.125", "second": "Si0.65625Ge0.34375"}, "junction": "Si₀.₈₇₅Sn₀.₁₂₅/Si₀.₆₅₆₂₅Ge₀.₃₄₃₇₅ on Si(001)", "substrate": "Si", "face": "001", "method": "VASP. Each layer is strained to the substrate's lattice and relaxed in r²SCAN+rVV10. Its band edges are HSE06's, plus the shift that spin–orbit coupling gives the valence edge in r²SCAN. A superlattice of the two, relaxed in r²SCAN, lines them up. An alloy's conduction edge is the centre of its lowest unfolded valley. Its valence edge comes from the centre of its cell's three top levels, split again by the standard three-band formula, with its parents' calculated splitting under this strain and the cell's own strength of spin–orbit coupling.", "check_against_measurements": {"summary": "Against 19 measured junctions on (001), the barrier for holes missed by 0.10 eV on average, which passed narrowly. Most were measured by only one laboratory each, 17 have pure silicon as one side, and only three differ in tin, by up to 10%. The four barriers for electrons all join silicon to alloys with at most 35% germanium, so those in germanium-rich or tin alloys are unchecked, as are junctions of germanium with its tin alloys, the (110) face and the gaps.", "properties": {"barrier for holes": {"bar": "met", "least_change_taken_as_resolved": "0.2 eV"}, "barrier for electrons": {"bar": "missed, with only four measured junctions against the six needed, though those were 0.05 eV off on average", "least_change_taken_as_resolved": "0.2 eV"}}}, "limits": "The atoms are at rest and the interfaces abrupt. Each layer is taken as coherent and uniform, whether or not it could be grown so. This method's gaps are mostly too small, by up to about 0.3 eV in cubic III–V compounds, 0.5 in cubic II–VI ones and 0.9 in ZnO, so it can close a narrow gap that is really open. Against the centre of the top levels in cells of 256 atoms, in r²SCAN without spin–orbit coupling, an alloy's valence edge was mostly within 0.04 eV, but up to 0.12 too low in alloys of very unlike anions, whose highest, partly localised level lay up to 0.18 above it. The small cell also mixes the valleys, so the conduction edge can lie 0.3 eV above the cell's lowest level, and is then uncertain by about 0.1.", "definition": "A barrier is the step in energy that a carrier meets in passing from the first layer into the second, as the mean of the superlattice's two interfaces. For electrons it is the second layer's conduction edge less the first's, and for holes the first layer's valence edge less the second's.", "barriers_eV": {"HSE06": {"electrons": 0.142, "holes": 0.114}, "HSE06 with spin–orbit coupling": {"electrons": 0.142, "holes": 0.133}}, "alignment_as_calculated": "of type I, with both carriers in the first layer, though its smaller barrier is near enough to zero for the method's error to change the type", "first_layer": {"material": "Si0.875Sn0.125", "cell": "one special quasirandom structure of 32 atoms", "unstrained_a_by_Vegards_law_A": 5.569, "mean_strain_in_plane_percent": -2.46, "strain_along_growth_axis_percent": 1.78, "mean_tensile_stress_in_plane_GPa": -4.2, "mean_bond_lengths_A": {"Si–Si": 2.349, "Si–Sn": 2.513, "Sn–Sn": 2.675}, "band_gap_eV": {"HSE06": 0.666, "HSE06 with spin–orbit coupling": 0.6}, "HSE06_valleys_above_conduction_edge_eV": {"Δ": [0.0, 0.0, 0.3], "X": [0.06, 0.08, 0.33], "L": [0.98, 0.96, 0.97, 0.95], "Γ": [1.91]}, "splitting_of_top_two_valence_bands_from_its_parents_under_this_strain_eV": 0.103, "small_cells_own_highest_level_above_the_valence_edge_eV": 0.074, "structure_before_relaxing": {"cell_A": [[7.682, 0.0, 0.0], [0.0, 7.682, 0.0], [0.0, 0.0, 11.402]], "symbols": ["Si", "Si", "Si", "Si", "Si", "Si", "Si", "Si", "Si", "Si", "Si", "Si", "Si", "Si", "Si", "Si", "Si", "Si", "Si", "Sn", "Si", "Sn", "Si", "Sn", "Si", "Si", "Si", "Si", "Si", "Si", "Sn", "Si"], "positions_A": [[0.0, 0.0, 0.713], [1.92, 0.0, 2.138], [1.92, 1.92, 3.563], [0.0, 1.92, 4.988], [0.0, 0.0, 6.414], [1.92, 0.0, 7.839], [1.92, 1.92, 9.264], [0.0, 1.92, 10.689], [0.0, 3.841, 0.713], [1.92, 3.841, 2.138], [1.92, 5.762, 3.563], [0.0, 5.762, 4.988], [0.0, 3.841, 6.414], [1.92, 3.841, 7.839], [1.92, 5.762, 9.264], [0.0, 5.762, 10.689], [3.841, 0.0, 0.713], [5.762, 0.0, 2.138], [5.762, 1.92, 3.563], [3.841, 1.92, 4.988], [3.841, 0.0, 6.414], [5.762, 0.0, 7.839], [5.762, 1.92, 9.264], [3.841, 1.92, 10.689], [3.841, 3.841, 0.713], [5.762, 3.841, 2.138], [5.762, 5.762, 3.563], [3.841, 5.762, 4.988], [3.841, 3.841, 6.414], [5.762, 3.841, 7.839], [5.762, 5.762, 9.264], [3.841, 5.762, 10.689]]}, "structure_after_relaxing": {"cell_A": [[7.682, 0.0, 0.0], [0.0, 7.682, 0.0], [0.0, 0.0, 11.337]], "symbols": ["Si", "Si", "Si", "Si", "Si", "Si", "Si", "Si", "Si", "Si", "Si", "Si", "Si", "Si", "Si", "Si", "Si", "Si", "Si", "Sn", "Si", "Sn", "Si", "Sn", "Si", "Si", "Si", "Si", "Si", "Si", "Sn", "Si"], "positions_A": [[0.022, 0.008, 0.709], [1.881, -0.017, 2.157], [1.805, 1.936, 3.423], [0.037, 1.94, 4.902], [0.134, -0.009, 6.211], [1.866, -0.045, 7.789], [1.812, 1.916, 9.1], [0.033, 1.945, 10.637], [0.04, 3.846, 0.728], [1.882, 3.853, 2.15], [1.901, 5.735, 3.541], [0.022, 5.739, 4.922], [0.03, 3.849, 6.32], [1.886, 3.876, 7.799], [1.89, 5.758, 9.248], [0.132, 5.757, 10.758], [3.821, -0.079, 0.844], [5.802, -0.039, 2.128], [5.877, 1.918, 3.444], [3.81, 1.935, 4.911], [3.69, -0.117, 6.35], [5.795, 0.062, 7.685], [5.891, 2.046, 9.193], [3.829, 1.938, 10.638], [3.808, 3.926, 0.863], [5.803, 3.876, 2.128], [5.782, 5.758, 3.57], [3.819, 5.726, 4.937], [3.827, 3.931, 6.459], [5.81, 3.798, 7.696], [5.758, 5.665, 9.367], [3.687, 5.753, 10.778]]}}, "second_layer": {"material": "Si0.65625Ge0.34375", "cell": "one special quasirandom structure of 32 atoms", "unstrained_a_by_Vegards_law_A": 5.507, "mean_strain_in_plane_percent": -1.36, "strain_along_growth_axis_percent": 0.82, "mean_tensile_stress_in_plane_GPa": -2.2, "mean_bond_lengths_A": {"Ge–Ge": 2.421, "Si–Ge": 2.379, "Si–Si": 2.346}, "band_gap_eV": {"HSE06": 0.922, "HSE06 with spin–orbit coupling": 0.875}, "HSE06_valleys_above_conduction_edge_eV": {"Δ": [0.0, 0.0, 0.18], "X": [0.13, 0.13, 0.27], "L": [0.77, 0.76, 0.75, 0.77], "Γ": [2.11]}, "splitting_of_top_two_valence_bands_from_its_parents_under_this_strain_eV": 0.068, "small_cells_own_highest_level_above_the_valence_edge_eV": -0.002, "structure_before_relaxing": {"cell_A": [[7.682, 0.0, 0.0], [0.0, 7.682, 0.0], [0.0, 0.0, 11.157]], "symbols": ["Si", "Si", "Si", "Ge", "Si", "Si", "Si", "Si", "Ge", "Ge", "Ge", "Si", "Ge", "Si", "Si", "Si", "Si", "Ge", "Ge", "Si", "Si", "Si", "Si", "Ge", "Ge", "Si", "Ge", "Si", "Si", "Si", "Ge", "Si"], "positions_A": [[0.0, 0.0, 0.697], [1.92, 0.0, 2.092], [1.92, 1.92, 3.487], [0.0, 1.92, 4.881], [0.0, 0.0, 6.276], [1.92, 0.0, 7.67], [1.92, 1.92, 9.065], [0.0, 1.92, 10.46], [0.0, 3.841, 0.697], [1.92, 3.841, 2.092], [1.92, 5.762, 3.487], [0.0, 5.762, 4.881], [0.0, 3.841, 6.276], [1.92, 3.841, 7.67], [1.92, 5.762, 9.065], [0.0, 5.762, 10.46], [3.841, 0.0, 0.697], [5.762, 0.0, 2.092], [5.762, 1.92, 3.487], [3.841, 1.92, 4.881], [3.841, 0.0, 6.276], [5.762, 0.0, 7.67], [5.762, 1.92, 9.065], [3.841, 1.92, 10.46], [3.841, 3.841, 0.697], [5.762, 3.841, 2.092], [5.762, 5.762, 3.487], [3.841, 5.762, 4.881], [3.841, 3.841, 6.276], [5.762, 3.841, 7.67], [5.762, 5.762, 9.065], [3.841, 5.762, 10.46]]}, "structure_after_relaxing": {"cell_A": [[7.682, 0.0, 0.0], [0.0, 7.682, 0.0], [0.0, 0.0, 11.105]], "symbols": ["Si", "Si", "Si", "Ge", "Si", "Si", "Si", "Si", "Ge", "Ge", "Ge", "Si", "Ge", "Si", "Si", "Si", "Si", "Ge", "Ge", "Si", "Si", "Si", "Si", "Ge", "Ge", "Si", "Ge", "Si", "Si", "Si", "Ge", "Si"], "positions_A": [[0.033, 0.007, 0.662], [1.925, 0.021, 2.061], [1.949, 1.885, 3.474], [0.029, 1.89, 4.866], [0.002, -0.021, 6.277], [1.921, -0.007, 7.635], [1.9, 1.914, 8.992], [0.001, 1.896, 10.369], [-0.017, 3.835, 0.662], [1.92, 3.821, 2.112], [1.921, 5.802, 3.504], [0.0, 5.789, 4.894], [0.01, 3.862, 6.278], [1.944, 3.847, 7.666], [1.927, 5.768, 9.018], [0.028, 5.786, 10.396], [3.809, -0.02, 0.678], [5.759, -0.009, 2.031], [5.731, 1.934, 3.473], [3.812, 1.915, 4.888], [3.837, 0.006, 6.261], [5.761, 0.019, 7.609], [5.782, 1.905, 8.991], [3.841, 1.891, 10.373], [3.859, 3.864, 0.68], [5.763, 3.849, 2.083], [5.761, 5.748, 3.503], [3.841, 5.765, 4.915], [3.829, 3.833, 6.262], [5.737, 3.82, 7.64], [5.755, 5.775, 9.019], [3.813, 5.79, 10.401]]}}, "superlattice_before_relaxing": {"cell_A": [[7.682, 0.0, 0.0], [0.0, 7.682, 0.0], [0.0, 0.0, 33.662]], "symbols": ["Si", "Si", "Si", "Si", "Si", "Si", "Si", "Si", "Si", "Si", "Si", "Si", "Si", "Si", "Si", "Si", "Si", "Si", "Si", "Sn", "Si", "Sn", "Si", "Sn", "Si", "Si", "Si", "Si", "Si", "Si", "Sn", "Si", "Si", "Si", "Si", "Si", "Si", "Si", "Si", "Si", "Si", "Si", "Si", "Sn", "Si", "Si", "Si", "Si", "Si", "Si", "Si", "Ge", "Si", "Si", "Si", "Si", "Ge", "Ge", "Ge", "Si", "Ge", "Si", "Si", "Si", "Si", "Ge", "Ge", "Si", "Si", "Si", "Si", "Ge", "Ge", "Si", "Ge", "Si", "Si", "Si", "Ge", "Si", "Si", "Si", "Si", "Ge", "Ge", "Ge", "Ge", "Si", "Si", "Ge", "Ge", "Si", "Ge", "Si", "Ge", "Si"], "positions_A": [[0.022, 0.008, 0.709], [1.881, 7.665, 2.157], [1.805, 1.936, 3.423], [0.037, 1.94, 4.902], [0.134, 7.673, 6.211], [1.866, 7.637, 7.789], [1.812, 1.916, 9.1], [0.033, 1.945, 10.637], [0.04, 3.846, 0.728], [1.882, 3.853, 2.15], [1.901, 5.735, 3.541], [0.022, 5.739, 4.922], [0.03, 3.849, 6.32], [1.886, 3.876, 7.799], [1.89, 5.758, 9.248], [0.132, 5.757, 10.758], [3.821, 7.603, 0.844], [5.802, 7.643, 2.128], [5.877, 1.918, 3.444], [3.81, 1.935, 4.911], [3.69, 7.565, 6.35], [5.795, 0.062, 7.685], [5.891, 2.046, 9.193], [3.829, 1.938, 10.638], [3.808, 3.926, 0.863], [5.803, 3.876, 2.128], [5.782, 5.758, 3.57], [3.819, 5.726, 4.937], [3.827, 3.931, 6.459], [5.81, 3.798, 7.696], [5.758, 5.665, 9.367], [3.687, 5.753, 10.778], [0.022, 0.008, 12.046], [1.881, 7.665, 13.494], [1.805, 1.936, 14.76], [0.037, 1.94, 16.239], [0.04, 3.846, 12.064], [1.882, 3.853, 13.487], [1.901, 5.735, 14.877], [0.022, 5.739, 16.259], [3.821, 7.603, 12.181], [5.802, 7.643, 13.465], [5.877, 1.918, 14.781], [3.81, 1.935, 16.248], [3.808, 3.926, 12.2], [5.803, 3.876, 13.464], [5.782, 5.758, 14.907], [3.819, 5.726, 16.273], [0.033, 0.007, 17.667], [1.925, 0.021, 19.066], [1.949, 1.885, 20.479], [0.029, 1.89, 21.871], [0.002, 7.661, 23.282], [1.921, 7.675, 24.639], [1.9, 1.914, 25.996], [0.001, 1.896, 27.374], [7.665, 3.835, 17.667], [1.92, 3.821, 19.117], [1.921, 5.802, 20.509], [0.0, 5.789, 21.899], [0.01, 3.862, 23.283], [1.944, 3.847, 24.671], [1.927, 5.768, 26.023], [0.028, 5.786, 27.401], [3.809, 7.662, 17.683], [5.759, 7.673, 19.036], [5.731, 1.934, 20.478], [3.812, 1.915, 21.892], [3.837, 0.006, 23.266], [5.761, 0.019, 24.614], [5.782, 1.905, 25.996], [3.841, 1.891, 27.378], [3.859, 3.864, 17.685], [5.763, 3.849, 19.088], [5.761, 5.748, 20.508], [3.841, 5.765, 21.92], [3.829, 3.833, 23.267], [5.737, 3.82, 24.645], [5.755, 5.775, 26.024], [3.813, 5.79, 27.406], [0.033, 0.007, 28.771], [1.925, 0.021, 30.171], [1.949, 1.885, 31.584], [0.029, 1.89, 32.976], [7.665, 3.835, 28.772], [1.92, 3.821, 30.222], [1.921, 5.802, 31.614], [0.0, 5.789, 33.004], [3.809, 7.662, 28.788], [5.759, 7.673, 30.141], [5.731, 1.934, 31.582], [3.812, 1.915, 32.997], [3.859, 3.864, 28.789], [5.763, 3.849, 30.193], [5.761, 5.748, 31.613], [3.841, 5.765, 33.024]]}, "superlattice_after_relaxing": {"cell_A": [[7.682, 0.0, 0.0], [0.0, 7.682, 0.0], [0.0, 0.0, 33.662]], "symbols": ["Si", "Si", "Si", "Si", "Si", "Si", "Si", "Si", "Si", "Si", "Si", "Si", "Si", "Si", "Si", "Si", "Si", "Si", "Si", "Sn", "Si", "Sn", "Si", "Sn", "Si", "Si", "Si", "Si", "Si", "Si", "Sn", "Si", "Si", "Si", "Si", "Si", "Si", "Si", "Si", "Si", "Si", "Si", "Si", "Sn", "Si", "Si", "Si", "Si", "Si", "Si", "Si", "Ge", "Si", "Si", "Si", "Si", "Ge", "Ge", "Ge", "Si", "Ge", "Si", "Si", "Si", "Si", "Ge", "Ge", "Si", "Si", "Si", "Si", "Ge", "Ge", "Si", "Ge", "Si", "Si", "Si", "Ge", "Si", "Si", "Si", "Si", "Ge", "Ge", "Ge", "Ge", "Si", "Si", "Ge", "Ge", "Si", "Ge", "Si", "Ge", "Si"], "positions_A": [[-0.008, -0.064, 0.766], [1.913, 7.637, 2.113], [1.807, 1.944, 3.342], [0.064, 1.942, 4.871], [0.146, 7.664, 6.169], [1.864, 7.635, 7.767], [1.81, 1.92, 9.073], [0.039, 1.957, 10.614], [-0.009, 3.892, 0.728], [1.913, 3.873, 2.054], [1.944, 5.719, 3.502], [0.03, 5.73, 4.86], [0.04, 3.854, 6.285], [1.884, 3.879, 7.776], [1.892, 5.756, 9.223], [0.142, 5.754, 10.739], [3.856, 7.678, 0.773], [5.777, 7.656, 2.151], [5.882, 1.919, 3.46], [3.789, 1.94, 4.88], [3.687, 7.573, 6.331], [5.804, 0.065, 7.657], [5.895, 2.051, 9.172], [3.825, 1.951, 10.617], [3.855, 3.833, 0.736], [5.777, 3.853, 2.125], [5.747, 5.748, 3.552], [3.819, 5.718, 4.942], [3.826, 3.921, 6.447], [5.818, 3.798, 7.668], [5.758, 5.663, 9.35], [3.678, 5.747, 10.762], [0.029, 0.017, 12.006], [1.873, 7.686, 13.472], [1.801, 1.914, 14.81], [-0.028, 1.893, 16.23], [0.054, 3.849, 12.06], [1.872, 3.854, 13.533], [1.882, 5.784, 14.882], [-0.004, 5.796, 16.274], [3.81, 7.607, 12.149], [5.804, 7.647, 13.403], [5.876, 1.914, 14.712], [3.865, 1.9, 16.236], [3.788, 3.93, 12.205], [5.806, 3.891, 13.435], [5.796, 5.785, 14.863], [3.84, 5.797, 16.211], [0.013, 0.01, 17.65], [1.909, -0.002, 19.062], [1.955, 1.885, 20.46], [0.031, 1.888, 21.866], [0.004, 7.674, 23.309], [1.923, 7.678, 24.663], [1.903, 1.912, 26.023], [0.003, 1.895, 27.397], [7.649, 3.836, 17.639], [1.905, 3.842, 19.108], [1.895, 5.8, 20.536], [0.003, 5.788, 21.955], [0.011, 3.847, 23.31], [1.948, 3.842, 24.694], [1.927, 5.767, 26.045], [0.031, 5.782, 27.427], [3.818, 7.56, 17.721], [5.767, 7.65, 19.062], [5.721, 1.935, 20.476], [3.806, 1.915, 21.899], [3.834, 0.006, 23.28], [5.757, 0.023, 24.635], [5.779, 1.905, 26.023], [3.839, 1.887, 27.406], [3.873, 3.973, 17.72], [5.776, 3.872, 19.107], [5.785, 5.746, 20.555], [3.835, 5.764, 21.931], [3.826, 3.832, 23.282], [5.733, 3.815, 24.666], [5.754, 5.774, 26.047], [3.81, 5.788, 27.436], [0.038, 0.006, 28.796], [1.921, 0.023, 30.214], [1.942, 1.879, 31.65], [0.017, 1.902, 33.059], [7.669, 3.83, 28.805], [1.924, 3.809, 30.266], [1.928, 5.797, 31.651], [-0.012, 5.768, 33.017], [3.805, 7.663, 28.822], [5.764, 7.676, 30.164], [5.741, 1.927, 31.621], [3.829, 1.902, 33.044], [3.857, 3.856, 28.819], [5.762, 3.84, 30.221], [5.757, 5.748, 31.624], [3.856, 5.769, 33.059]]}, "run_times": ["r²SCAN+rVV10 relaxation of a strained layer in VASP, 2 runs (32 atoms): 1,036 to 1,501 s each on 16 vCPUs (AMD EPYC).", "r²SCAN and HSE06 levels of a strained layer in VASP, 2 runs (32 atoms): 790 to 1,057 s each on 16 vCPUs (AMD EPYC, Intel Xeon).", "r²SCAN levels of a strained layer, without and with spin–orbit coupling, in VASP, 2 runs (32 atoms): 375 to 632 s each on 16 vCPUs (AMD EPYC, Intel Xeon).", "r²SCAN relaxation of the superlattice in VASP (96 atoms): 744 s on 60 vCPUs (AMD EPYC)."]}